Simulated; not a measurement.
{"formula": "HfTiCSe", "space_group": "R3m", "property": "plasma frequency and Fermi velocity", "method": {"name": "r²SCAN", "program": "The DFT code and BoltzTraP2 26.3.1", "known_error": "In our tests on 28 metals, its plasma frequencies missed the measured ones by 13% in the median and were mostly too high, most of all in the magnets Fe and FeSn, at 1.7 and 2.6 times the measured."}, "notes": ["BoltzTraP2 interpolated the bands from 396 irreducible k-points. The sums over the Fermi surface are at 300 K, without spin–orbit coupling. The plasma frequency is Drude's, unscreened. All electrons are taken to have one mean free path λ, which isn't calculated. Correlations that make electrons heavier are left out."], "values": {"plasma_frequency_eV": 1.97, "rms_fermi_velocity_1e5_m_per_s": 3.93, "resistivity_times_mean_free_path_1e-16_ohm_m2": 51.8, "lowest_plasma_frequency_eV": 1.54, "highest_plasma_frequency_eV": 2.15, "resistivity_times_mean_free_path_along_best_axis_1e-16_ohm_m2": 45.1, "resistivity_times_mean_free_path_along_worst_axis_1e-16_ohm_m2": 73.9}, "structure": {"cell": {"a": 3.344, "c": 18.224}, "sites": [["Hf", "3a", 0, 0, 0], ["Ti", "3a", 0, 0, 0.207], ["C", "3a", 0, 0, 0.6047], ["Se", "3a", 0, 0, 0.4417]], "relaxed_in": "r²SCAN", "starting_structure": "a calculated one from the Alexandria database"}, "ground_state": {"method": "r²SCAN", "program": "dft", "energy_above_hull_meV_per_atom": 55, "magnetic_order": "none"}, "notes_on_the_results": {"notes": ["The plasma frequency is 2.15 eV in the ab plane and 1.54 along c, with a root mean square of 1.97. On their own k-mesh, these sums have 0.14 states per eV and atom at the Fermi level.", "The resistivity times λ is 45.1 × 10⁻¹⁶ Ω m² in the ab plane and 73.9 along c, with a harmonic mean of 51.8."]}, "run_times": {"this_property": ["r²SCAN single point with band energies, 3 runs (4 atoms, 864 k-points): from 35 s (bands at 320 k-points) to 59 s (bands at 396 k-points) on 4 vCPUs (Intel Xeon), summing to 2.4 min.", "BoltzTraP2, band interpolation and Boltzmann transport, 2 runs (4 atoms, 2 bands): 4 s (144 irreducible k-points) and 5 s (396 irreducible k-points) on 4 vCPUs (AMD EPYC).", "Together these used 10 vCPU-minutes."]}}